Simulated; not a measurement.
{"formula": "FeRhIrPd", "space_group": "P4mm", "property": "orbital make-up of the electronic states", "method": {"name": "r²SCAN, with Löwdin's projections of the states", "program": "our DFT code", "known_error": "In our tests on 61 crystals, our DFT code and VASP agreed within 0.05 eV on a centre and 1 point on a share nine times in ten, but another choice of orbitals often changes a share by 10 to 60% of itself, and typically moves a centre by 0.1 eV, or by 0.3 for an early metal's d and 0.7 for a metal's p."}, "notes": ["Our DFT code projects the states on free atoms' orbitals, made orthogonal by Löwdin's method, and our own script averages over energy, so counts and shares are approximate.", "A shell's centre is the mean energy of the middle 80% of its filled states, over all its element's atoms, and its marks are the means around their 10% and 90% points. Its count includes its share of the bonds, so a formally empty shell has one too.", "Energies are from the Fermi level, and states are counted down to −12 eV. A shell may have gaps between its marks, so its centre is a mean and needn't be a level. Weight in a distant band can pull a mark far out, and the centre too.", "Densities of states are of both spins, and are converged to about 5%, except beside narrow peaks and in dips. Those at the Fermi level are averaged over about 0.1 eV, so beside a steep edge they take in its tail.", "The rest of the states lies in shells that aren't named, such as most elements' outer s, or in no orbital, as between the atoms. Most metals' empty p shells aren't projected on, so their neighbours' counts and shares take in part of that weight.", "These states are calculated without spin–orbit coupling, which would split Ir 5d.", "The remaining notes are on the crystal's structure and ground state.", "r²SCAN puts the magnetic metals Cr, Fe and Co too low in energy beside many of their compounds, so one that has been made can seem unstable, most of all where that element is among its competing phases.", "r²SCAN can give a metal moments that are too large, or that the real one lacks, and can choose the wrong order."], "caution": "The crystal's structure or ground state is in some doubt; see the notes after the results.", "values": {"filled_shells": {"Fe 3d": {"electrons_per_atom": 6.5, "centre_eV": -3.7, "lower_mark_eV": -5.7, "upper_mark_eV": -1.1}, "Rh 4d": {"electrons_per_atom": 8.2, "centre_eV": -2.8, "lower_mark_eV": -5.5, "upper_mark_eV": -0.6}, "Ir 5d": {"electrons_per_atom": 7.9, "centre_eV": -3.72, "lower_mark_eV": -6.2, "upper_mark_eV": -1.0}, "Pd 4d": {"electrons_per_atom": 9.3, "centre_eV": -3.22, "lower_mark_eV": -5.2, "upper_mark_eV": -1.1}}, "states_at_the_fermi_level_per_eV_per_atom": 1.03, "mean_states_per_eV_per_atom_in_ranges_from_the_fermi_level": {"−1.5 to 0 eV": 1.05, "−0.3 to 0 eV": 0.9, "0 to 0.3 eV": 0.95, "0 to 1.5 eV": 1.06}, "shares_at_the_fermi_level_percent": {"Rh 4d": 35, "Ir 5d": 22, "Fe 3d": 17, "Pd 4d": 15, "the rest": 10}, "states_at_the_fermi_level_per_eV_per_atom_of_its_element": {"Fe 3d": 0.71, "Rh 4d": 1.44, "Ir 5d": 0.92, "Pd 4d": 0.64}}, "structure": {"cell": {"a": 2.73, "c": 7.434}, "sites": [["Fe", "1a", 0, 0, 0], ["Rh", "1a", 0, 0, 0.4847], ["Ir", "1b", 0.5, 0.5, 0.2321], ["Pd", "1b", 0.5, 0.5, 0.7544]], "relaxed_in": "r²SCAN", "starting_structure": "a calculated one from the Alexandria database"}, "ground_state": {"method": "r²SCAN", "program": "our DFT code", "energy_above_hull_meV_per_atom": 90, "magnetic_order": "antiferromagnetic"}, "notes_on_the_results": {"notes": ["Within 1.5 eV of the Fermi level the density of states, per eV and atom and averaged over about 0.1 eV, is highest (1.72) at +1.05 eV. It stays above half of that from +0.78 to +1.38 eV. Within 1.5 eV of the Fermi level it is lowest (0.60) at +0.65 eV.", "The remaining notes are on the crystal's structure and ground state.", "Against the structure on which the magnetic orders were first compared, the lowest one's relaxation strains the crystal by up to 1.8% and shifts atoms by up to 0.05 Å."]}, "run_times": {"this_property": ["Our DFT code, r²SCAN single point with density of states (8 atoms, 405 k-points, 2,601-point k-mesh for the density of states, spin-polarised): 28 s on 16 vCPUs (AMD EPYC)."]}}